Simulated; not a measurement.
{"formula": "Zr2Cu2GeSiAs2", "space_group": "P-4m2", "property": "Bader charges", "method": {"name": "r²SCAN, with Bader's analysis of the density", "program": "our DFT code", "known_error": "In our tests on over 100 crystals, our DFT code's and VASP's mean charges of an element differed by 0.01 e in the median, and by about 0.3 e at most, in perchlorates, where our DFT code's match a calculation with all the electrons."}, "notes": ["A Bader charge is not an oxidation state: in a salt it's usually smaller, and in an alloy it also counts how the atoms share the space.", "Our own script averages the atoms' charges, and gives any maximum of the density on a bond between two like atoms of a non-metal or metalloid to those atoms.", "Electrons between the atoms, as in an electride, count as an atom's unless the density has a maximum there."], "values": {"mean_charges_e": {"Zr": 1.6, "Cu": 0.11, "Ge": -0.71, "Si": -0.53, "As": -1.1}, "mean_basin_volumes_Å3": {"Zr": 13.9, "Cu": 12.2, "Ge": 19.4, "Si": 18.4, "As": 20.6}}, "structure": {"cell": {"a": 3.68, "c": 9.692}, "sites": [["Zr", "2g", 0, 0.5, 0.276], ["Cu", "1a", 0, 0, 0], ["Cu", "1b", 0.5, 0.5, 0], ["Ge", "1c", 0.5, 0.5, 0.5], ["Si", "1d", 0, 0, 0.5], ["As", "2g", 0, 0.5, 0.8253]], "relaxed_in": "r²SCAN", "starting_structure": "a calculated one from the Open Quantum Materials Database"}, "ground_state": {"method": "r²SCAN", "program": "our DFT code", "energy_above_hull_meV_per_atom": 24, "magnetic_order": "none"}, "run_times": {"this_property": ["Our DFT code, r²SCAN single point with Bader charges (8 atoms, 726 k-points): 35 s on 4 vCPUs (AMD EPYC)."]}}